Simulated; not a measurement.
{"formula": "Zr4Al3", "space_group": "P6/mmm", "property": "pair of antisites", "of": {"defect": "Al and Zr on each other's sites", "charge": 0}, "method": {"name": "r²SCAN supercell, relaxed in a fixed cell", "program": "dft", "known_error": "It wasn't checked against measurement; in our tests larger cells changed it by up to 0.52 eV, and may change it by more where the two atoms aren't neighbours or leave their sites."}, "notes": ["Two nearby atoms of unlike elements, from among Al and Zr, were exchanged in a supercell of 56 atoms that repeats every 10.8 Å, and all atoms were relaxed in the fixed cell.", "An element's sites are numbered in the order in which the structure lists them."], "structure": {"cell": {"a": 5.441, "c": 5.392}, "sites": [["Zr", "2c", "1/3", "2/3", 0], ["Zr", "2e", 0, 0, 0.2391], ["Al", "3g", 0.5, 0, 0.5]], "relaxed_in": "r²SCAN", "starting_structure": "a calculated one from the Materials Project"}, "values": {"energy_to_exchange_two_nearby_atoms_eV": 2.58}, "ground_state": {"method": "r²SCAN", "program": "dft", "energy_above_hull_meV_per_atom": 0, "magnetic_order": "none"}, "notes_on_the_results": {"notes": ["The cheapest pair is Al–Zr2 (3.06 Å), whose exchange takes 2.58 eV.", "The mean distance to the atoms that were nearest to each site goes from 2.72 to 2.85 Å with Zr on Al's site (4 Al, which end at 2.74 to 2.97 Å) and from 2.70 to 2.73 Å with Al on Zr2's site (2 Zr, which end at 2.65 to 2.80 Å). One Zr atom moves by 0.7 Å.", "It has a moment of 0.43 μB.", "A learned potential (PET-OMat) gave DFT its first guesses, and found no other low minimum by pushing the atoms around this pair, leaving aside any in which it goes back. Also relaxed: Al–Zr1 (3.12 Å), 0.19 eV higher. That comparison is only on the relaxation's coarser k-points."]}, "run_times": {"this_property": ["The learned potential PET-OMat, relaxations of a supercell with an antisite pair (56 atoms, 2 defect positions): 48 s on 16 vCPUs (AMD EPYC).", "r²SCAN relaxation in a fixed cell, 6 runs (56 atoms, 3×3×3 k-mesh): from 47 s (5 steps) to 3.9 min (spin-polarised, 4 steps) on 16 vCPUs (AMD EPYC), summing to 13 min.", "r²SCAN single point, 6 runs (56 atoms, spin-polarised): from 93 s (3×3×3 k-mesh) to 7.6 min (162 k-points) on 16 vCPUs (AMD EPYC), summing to 22 min.", "r²SCAN single point, 2 runs (7 atoms): 6 s (6×6×6 k-mesh) and 11 s (1,296 k-points) on 4 vCPUs (AMD EPYC).", "Together these used 9.8 vCPU-hours.", "Its runs, timed or not, include those on the perfect crystal."]}}